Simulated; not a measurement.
{"formula": "K3AlAs2", "space_group": "P-1", "property": "point defect", "of": {"defect": "As vacancy", "site": ["As", "2i", 0.1337, 0.9061, 0.54]}, "method": {"name": "HSE06 supercell at one k-point, with the atoms held where r²SCAN+rVV10 left them after a search in PBEsol, and corrected for its size", "program": "VASP 6.6.1, with our DFT code for the band gap and the permittivities, and pydefect 0.10.1 for the correction", "known_error": "Seven anion vacancies' levels were 0.5 eV from measured ones on average."}, "notes": ["A shallow level's depth isn't the hybrid's own, since the model takes its mass and permittivity from the study in r²SCAN."], "caution": "Some of these results are doubtful; see the notes after them.", "structure": {"cell": {"a": 8.983, "b": 12.05, "c": 15.443, "alpha": 96.96, "beta": 106.77, "gamma": 108}, "sites": [["K", "2i", 0.0122, 0.2611, 0.317], ["K", "2i", 0.0182, 0.101, 0.6941], ["K", "2i", 0.0698, 0.3923, 0.5897], ["K", "2i", 0.1531, 0.5812, 0.9757], ["K", "2i", 0.1701, 0.0747, 0.1562], ["K", "2i", 0.2157, 0.5809, 0.257], ["K", "2i", 0.3061, 0.8743, 0.9796], ["K", "2i", 0.3323, 0.7443, 0.6179], ["K", "2i", 0.3847, 0.3994, 0.8519], ["K", "2i", 0.3994, 0.8793, 0.4155], ["K", "2i", 0.4198, 0.0698, 0.7543], ["K", "2i", 0.4643, 0.4178, 0.3086], ["Al", "2i", 0.0867, 0.2318, 0.9468], ["Al", "2i", 0.1683, 0.1109, 0.5098], ["Al", "2i", 0.4173, 0.3559, 0.5088], ["Al", "2i", 0.4287, 0.2815, 0.0771], ["As", "2i", 0.1337, 0.9061, 0.54], ["As", "2i", 0.172, 0.7942, 0.1586], ["As", "2i", 0.2269, 0.373, 0.0948], ["As", "2i", 0.2775, 0.1284, 0.9315], ["As", "2i", 0.2852, 0.5112, 0.4614], ["As", "2i", 0.3023, 0.6635, 0.8147], ["As", "2i", 0.3071, 0.1582, 0.3916], ["As", "2i", 0.3661, 0.2797, 0.646]], "relaxed_in": "r²SCAN+rVV10", "starting_structure": "a measured one from the Crystallography Open Database"}, "values": {"host_band_gap_eV": 1.16, "stable_charges": [3, 2, 1, 0], "further_charges_may_be_stable": true, "transition_levels": [{"charges": "+3/+2", "above_valence_band_eV": 0.23, "below_conduction_band_eV": 0.93}, {"charges": "+2/+1", "above_valence_band_eV": 0.58, "below_conduction_band_eV": 0.57}, {"charges": "+1/0", "above_valence_band_eV": 1.12, "below_conduction_band_eV": 0.03, "kind": "shallow donor"}]}, "ground_state": {"method": "r²SCAN+rVV10", "program": "our DFT code", "energy_above_hull_meV_per_atom": 0, "magnetic_order": "none"}, "notes_on_the_results": {"notes": ["Charges from +3 to +1 were calculated, in a supercell of 96 atoms whose images lie 12.6 Å apart. There, at one mean-value k-point, away from Γ, VASP relaxed nine defect structures with PBEsol, and then, with r²SCAN+rVV10, the best at each charge that the defect held. A relaxation stops, often at its first step in the second functional, once it is predicted to gain under 4 meV more in the first or 8 meV in the second, and that gain is counted. One that runs out of steps may have up to 50 meV left. The size correction (after Kumagai and Oba) uses a static permittivity of 9.0 to 13.5 by axis. Of three sites it is on the one that is lowest at a charge of +3, by 0.09 and 0.85 eV in PBEsol. Its other charges were started only there, and on another site its levels may differ. Of the eight sites that As has, only three were calculated.", "VASP then ran HSE06 on three of the defect's structures and on the perfect cell, with the atoms held. Those are the states that were stable in r²SCAN or might become so, and the hybrid hasn't tested any other charge. The valence-band top is the perfect cell's highest level, moved by r²SCAN's step from its k-point to the true top, and the gap of 1.2 eV is HSE06's by our DFT code.", "As the Fermi level rises through the gap, the defect's charge goes from +3 to +2, then +1, then 0. (+3/+2) lies 0.23 eV above the valence-band top and 0.93 eV below the conduction-band bottom. (+2/+1) lies 0.58 eV above the valence-band top and 0.57 eV below the conduction-band bottom. (+1/0) is shallow: no supercell had that charge, and a hydrogen-like model with a calculated band mass of 0.26 free-electron masses binds it by roughly 0.031 eV. No negative state was found to be stable in the gap.", "Counting from the valence-band top, the study from r²SCAN+rVV10's energies, in the same gap, has (+3/+2) at 0.13 eV; (+2/+1) at 0.57 eV; (+1/0) shallow, about 0.031 eV from the conduction-band bottom by a hydrogen-like model.", "At a charge of +3, its 2 nearest Al (at first 2.52 Å away) move about 0.45 Å outwards. At a charge of +2, with one unpaired electron and 51% of the atoms' spin on two K, three As and one Al, its 2 nearest Al (at first 2.52 Å away) move about 0.25 Å outwards. At a charge of +1, its 2 nearest Al (at first 2.52 Å away) move about 0.1 Å inwards.", "No run was made at a charge of 0, so a deeper state there isn't ruled out. No run was made at a negative charge, since the search stops where PBEsol shows no level of the defect's own for more electrons, so such a state isn't ruled out. That near the valence-band top, and at so high a charge, (+3/+2) may not lie in the gap at all, given the error of the correction for the cell's size. No search was made for a distortion that traps its electron on the host's atoms, and one so light is taken to stay free.", "Another form of this crystal is 3 meV per atom lower, so this one may be unstable to a distortion that this supercell can't hold.", "The remaining notes are on the crystal's structure and ground state.", "At its size, the gap in r²SCAN+rVV10 is typically 20 to 40% too narrow, by our tests, and can be under half the real one."]}, "run_times": {"this_property": ["Our DFT code, r²SCAN single point, 2 runs (48 atoms): 19 s (8 k-points) and 29 s (30 k-points) on 16 vCPUs.", "Our DFT code, r²SCAN single point with band energies, 3 runs (48 atoms, 18 k-points): from 20 s (bands at 7 k-points) to 2.4 min (bands at 94 k-points) on 16 vCPUs, summing to 3.6 min.", "Our DFT code, HSE06 single point (48 atoms, 4 k-points): 14 min on 32 vCPUs (Intel Xeon).", "Our DFT code, r²SCAN DFPT Γ-point phonons, permittivity and Born charges with their ground state (48 atoms, 18 k-points, further k-points of its own for the field's response): 93 min on 16 vCPUs (Intel Xeon).", "pydefect, finite-size charge corrections, 15 runs: 2 to 4 s each on 4 vCPUs, summing to 36 s.", "Its runs, timed or not, include those on the perfect crystal, and the semilocal search for the defect's structures."]}}